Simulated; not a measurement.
{"formula": "Ag3At2Cl", "space_group": "Imm2", "property": "relaxed structure and formation energy", "method": {"name": "r²SCAN+rVV10", "program": "our DFT code", "known_error": "On compounds with a large volume per atom in our tests, it missed measured formation enthalpies by 0.06 eV per atom and volumes by 1.7% on average."}, "notes": ["A learned potential took the relaxation's first steps, and DFT finished it. No distortion of lower symmetry was looked for, except any that an order of spins or orbitals brings, so the crystal may be unstable against one.", "The values with spin–orbit coupling rest on a further run, with no atom moved. All the others leave it out. In our tests on six compounds, our DFT code and VASP differed by 0.01 eV per atom on average in the coupling's effect on the formation energy.", "The hull is built from a list of measured and predicted phases of these elements, in the same method. Most of those were relaxed by a learned potential and then loosely by DFT, which in a few left the potential's cell as it was.", "A label such as Ag1 counts that element's sites, in the structure's order.", "Nearly all the compounds of At from which the hull is built are copies of like elements' compounds, so a missing competing phase is likelier than usual.", "Spin–orbit coupling, left out unless a result names it, is strong in At. In our r²SCAN tests it raised four astatides' formation energies by 0.2 eV per At atom, lowered KAtF₄'s by as much, and narrowed the astatides' gaps by up to 0.9 eV.", "Astatine has no stable isotope, so this crystal is radioactive.", "Its two gaps alone don't show whether spin–orbit coupling has inverted the bands.", "r²SCAN+rVV10 puts Cu's and Ag's filled d levels too high, so such a compound's gap is typically 0.6 to 1.1 eV too narrow, and can close.", "With spin–orbit coupling a gap in r²SCAN+rVV10 is usually too narrow, unless the bands are inverted, so it needn't be nearer the real one than the gap without."], "caution": "Some of these results are doubtful; see the notes after them.", "structure": {"cell": {"a": 5.366, "b": 14.217, "c": 4.517}, "sites": [["Ag", "2a", 0, 0, 0], ["Ag", "4d", 0, 0.3461, 0.2665], ["At", "4d", 0, 0.1523, 0.4921], ["Cl", "2b", 0, 0.5, 0.5784]], "relaxed_in": "r²SCAN+rVV10", "before_relaxation": {"source": "a guess, made by putting other elements into another crystal's structure, with its cell estimated from like compounds, by learned potentials and a fit to DFT's volumes", "space_group": "Imm2", "cell": {"a": 4.613, "b": 13.859, "c": 6.436}, "sites": [["Ag", "2a", 0, 0, 0], ["Ag", "4d", 0, 0.3467, 0.0849], ["At", "4d", 0, 0.1618, 0.3025], ["Cl", "2b", 0, 0.5, 0.3147]]}}, "values": {"formation_energy_eV_per_atom": -0.272, "energy_above_hull_meV_per_atom": 54, "band_gap_eV": 0.71, "gap_is_direct": false, "least_direct_gap_eV": 1.23, "density_g_per_cm3": 7.51, "volume_Å3_per_atom": 28.71, "magnetic_order": "none", "formation_energy_with_spin_orbit_eV_per_atom": -0.211, "band_gap_with_spin_orbit_eV": 0.32, "least_direct_gap_with_spin_orbit_eV": 0.74, "dimensions_of_bonding": 3, "is_polar": true, "nearest_neighbours_Å": {"Ag–Cl": 2.6, "Ag–At": 2.94}, "neighbours": {"Ag1": "2 Cl at 2.71 Å (165° apart) and 4 At (2 at 3.10 and 2 at 3.15 Å) [AgCl₂At₄ octahedron, angles 85 to 95°]", "Ag2": "1 Cl at 2.60 Å and 3 At (1 at 2.94 and 2 at 2.96 Å) [AgClAt₃, with angles of 99, 103, 127 and 130°]", "At": "5 Ag at 2.94 to 3.15 Å", "Cl": "4 Ag (2 at 2.60 and 2 at 2.71 Å)"}, "shortest_distances_of_other_pairs_Å": {"Ag–Ag": 3.62}, "lowest_mixture_of_other_formulas": [{"formula": "AgAt", "space_group": "P6_3mc", "share_of_atoms": 0.667, "formation_energy_eV_per_atom": -0.152, "structure_is_by_analogy": true}, {"formula": "AgCl", "space_group": "Fm-3m", "share_of_atoms": 0.333, "formation_energy_eV_per_atom": -0.673, "structure_is_from": "the Materials Project"}], "energy_above_that_mixture_meV_per_atom": 54}, "notes_on_the_results": {"notes": ["The crystal's relaxation moved far from the starting structure.", "The formation energy is relative to fcc Ag, solid At₂ (a calculated form, as the solid has never been made) and Cl₂ molecules.", "Another structure of this formula, one built by analogy with a form of Ag₃I₂Cl, in space group Imm2 too but 16% larger in volume, lies 22 meV per atom above the crystal.", "No moments survive from a start with parallel spins.", "The band gap is indirect, from the zone-boundary point k = (0, 1, 0) to Γ. The least direct gap lies at Γ. Here k is in the reciprocal axes of the conventional cell."]}, "run_times": {"relaxation_and_ground_state": ["The learned potential PET-MAD, first guess at the structure, which DFT may not use (6 atoms): 11 s on 4 vCPUs (Intel Xeon).", "Our DFT code, r²SCAN+rVV10 single point, 4 runs (6 atoms): from 35 s (72 k-points) to 1.7 min (48 k-points, spin-polarised) on 4 vCPUs (Intel Xeon), summing to 4.2 min.", "Our DFT code, r²SCAN+rVV10 relaxation, unconverged, 2 runs (6 atoms): 19 min (120 k-points, 40 steps) and 20 min (96 k-points, 41 steps) on 4 vCPUs (Intel Xeon).", "Our DFT code, r²SCAN+rVV10 relaxation, 2 runs (6 atoms): 83 s (128 k-points, 2 steps) and 19 min (120 k-points, 34 steps) on 4 vCPUs (Intel Xeon).", "Our DFT code, r²SCAN+rVV10 single point with band energies (6 atoms, 144 k-points, bands at 147 k-points): 27 s on 16 vCPUs (Intel Xeon).", "Our DFT code, r²SCAN+rVV10 single point with band energies (6 atoms, 144 k-points, bands at 8 k-points): 47 s on 4 vCPUs (Intel Xeon).", "Our DFT code, r²SCAN+rVV10+SOC single point with band energies, 2 runs (6 atoms, 72 k-points): 45 s (bands at 9 k-points) and 90 s (with a search for the band edges over many further k-points) on 16 vCPUs (Intel Xeon).", "Together these used 5.0 vCPU-hours."]}}